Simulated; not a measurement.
{"material": "amorphous Al₀.₅Dy₀.₅O₁.₀₉N₀.₂₇ on 4H-SiC", "family": "amorphous insulators on GaN and silicon carbide", "design": {"channel": "4H-SiC", "host": "Al", "guest": "Dy", "share": 0.5, "nitrogen": 0.2}, "what": "one periodic stack of amorphous Al₀.₅Dy₀.₅O₁.₀₉N₀.₂₇ and 4H-SiC(0001), with two interfaces", "formula": "Al22Dy22C120H24N14O57Si120", "method": "Quenched from the melt with the learned potential PET-MAD, and partly relaxed in r²SCAN (our DFT code) with the channel's inner planes held. The barriers use this stack's line-up, HSE06 edges for the channel, and dielectric-dependent PBE0 edges for the vibrating glass. The channel is two mirrored halves, whose backs are capped with hydrogen and face each other across a gap.", "check_against_measurements": {"summary": "Barriers for holes were compared with 18 photoemission values from three groups, mostly of simple oxides on GaN. A change of insulator within one group's values was 0.63 eV off, against 1.03 eV for predicting no change, but among the metal oxides alone it was hardly better than predicting no change. Barriers for electrons failed the same check (1.6 eV off, no better than no change), and oxynitrides, the interface's own dipole and the other properties are unchecked.", "properties": {"barrier for holes": {"bar": "missed, with an error in a change of 0.63 eV, where 0.5 was allowed and predicting no change gives 1.03", "least_change_taken_as_resolved": "0.65 eV"}}, "failed": {"barrier for electrons": "an error in a change of 1.63 eV, against a bar of 0.50 and 1.60 for predicting no change"}}, "known_limit": "Against 12 measured cases on GaN and SiC, ten of this method's conduction edges were within about 0.8 eV, as often high as low. MgO's was about 3 eV too low, and that of an oxide of Al and Ti 1.5 eV too high. So a change in the barrier for electrons between insulators was no better than predicting none. Where our DFT code holds a lanthanide's 4f shell in the core, it uses pslibrary's PAW files with an added f projector. That projector was set by agreement with VASP, so a repeat in VASP isn't wholly independent.", "caveats": ["The learned potential treated Dy as Y. DFT has Dy with its 4f shell in the core, so the edges leave out any 4f levels.", "By our own rule, a cell is partly crystallised if its cations' strongest Bragg peak is over half a perfect crystal's. Glassy ones have 0.15 to 0.4 of it, and some lie between.", "The hybrid's gaps of these glasses can miss those of real films by about 2 eV either way. Silica's is 9.9 eV against a measured 8.9 (Afanas'ev and Stesmans, 2000), and MgO's barriers on GaN are 2.3 eV for holes and 0.1 for electrons, against a measured 1.2 and 2.8 (Supardan and colleagues, 2019)."], "against_photoemission": "This very pair wasn't compared. In the check's Al₂O₃ on 4H-SiC, the insulator's conduction edge over the channel's valence edge is 0.82 eV below one group's measured value, and the barrier for holes is 0.71 eV above one group's measured value. In the check's Al₂Hf₂O₇ on 4H-SiC, the insulator's conduction edge over the channel's valence edge is 0.24 eV below one group's measured value, and the barrier for holes is 1.01 eV above one group's measured value. Nitrogen moves the valence edge, and this design may miss by another amount.", "quench_ps": 13.8, "partly_crystallised": false, "strongest_bragg_peak_of_the_cations": 0.246, "barriers_ev": {"electrons": -0.073, "holes": 1.799}, "r2scan_gap_at_one_k_point_ev": 2.288, "largest_force_left_ev_angstrom": 0.07, "structure_from_learned_potential": {"lattice_angstrom": [[9.228, 5.328, 0.0], [-9.228, 5.328, 0.0], [0.0, 0.0, 45.57]], "sites_fractional": [["Si", 0.0091, 0.5022, 0.6037], ["Si", 0.175, 0.8421, 0.6007], ["Si", 0.0063, 0.001, 0.6006], ["Si", 0.173, 0.3328, 0.6034], ["Si", 0.3358, 0.6658, 0.602], ["Si", 0.343, 0.1686, 0.602], ["Si", 0.5025, 0.4973, 0.6011], ["Si", 0.671, 0.8315, 0.6042], ["Si", 0.5035, 0.9998, 0.6021], ["Si", 0.6737, 0.334, 0.6005], ["Si", 0.8424, 0.6676, 0.6019], ["Si", 0.8378, 0.1648, 0.5993], ["C", 0.1706, 0.6693, 0.5884], ["C", 0.3415, 0.004, 0.587], ["C", 0.1739, 0.1682, 0.5884], ["C", 0.3352, 0.4989, 0.5881], ["C", 0.5045, 0.8327, 0.5889], ["C", 0.5065, 0.3333, 0.5874], ["C", 0.6719, 0.6666, 0.5887], ["C", 0.8366, 0.9978, 0.5877], ["C", 0.6706, 0.1656, 0.5873], ["C", 0.841, 0.5005, 0.5881], ["C", 0.0046, 0.8351, 0.5872], ["C", 0.0064, 0.3342, 0.5885], ["Si", 0.1669, 0.6668, 0.5466], ["Si", 0.3348, 0.0008, 0.546], ["Si", 0.1681, 0.1673, 0.5465], ["Si", 0.3332, 0.4996, 0.5465], ["Si", 0.5008, 0.833, 0.5469], ["Si", 0.5011, 0.3332, 0.5461], ["Si", 0.6675, 0.667, 0.5468], ["Si", 0.8333, 0.999, 0.5461], ["Si", 0.6668, 0.1662, 0.5459], ["Si", 0.8349, 0.5002, 0.5464], ["Si", 0.0004, 0.8335, 0.546], ["Si", 0.0016, 0.3341, 0.5465], ["C", 0.1667, 0.5, 0.5324], ["C", 0.3333, 0.8333, 0.5324], ["C", 0.1667, 1.0, 0.5324], ["C", 0.3333, 0.3333, 0.5324], ["C", 0.5, 0.6667, 0.5324], ["C", 0.5, 0.1667, 0.5324], ["C", 0.6667, 0.5, 0.5324], ["C", 0.8333, 0.8333, 0.5324], ["C", 0.6667, 1.0, 0.5324], ["C", 0.8333, 0.3333, 0.5324], ["C", 0.0, 0.6667, 0.5324], ["C", 0.0, 0.1667, 0.5324], ["Si", 0.1667, 0.5, 0.4909], ["Si", 0.3333, 0.8333, 0.4909], ["Si", 0.1667, 1.0, 0.4909], ["Si", 0.3333, 0.3333, 0.4909], ["Si", 0.5, 0.6667, 0.4909], ["Si", 0.5, 0.1667, 0.4909], ["Si", 0.6667, 0.5, 0.4909], ["Si", 0.8333, 0.8333, 0.4909], ["Si", 0.6667, 1.0, 0.4909], ["Si", 0.8333, 0.3333, 0.4909], ["Si", 0.0, 0.6667, 0.4909], ["Si", 0.0, 0.1667, 0.4909], ["C", 0.1667, 0.6667, 0.477], ["C", 0.3333, 0.0, 0.477], ["C", 0.1667, 0.1667, 0.477], ["C", 0.3333, 0.5, 0.477], ["C", 0.5, 0.8333, 0.477], ["C", 0.5, 0.3333, 0.477], ["C", 0.6667, 0.6667, 0.477], ["C", 0.8333, 0.0, 0.477], ["C", 0.6667, 0.1667, 0.477], ["C", 0.8333, 0.5, 0.477], ["C", 0.0, 0.8333, 0.477], ["C", 0.0, 0.3333, 0.477], ["Si", 0.1667, 0.6667, 0.4356], ["Si", 0.3333, 0.0, 0.4356], ["Si", 0.1667, 0.1667, 0.4356], ["Si", 0.3333, 0.5, 0.4356], ["Si", 0.5, 0.8333, 0.4356], ["Si", 0.5, 0.3333, 0.4356], ["Si", 0.6667, 0.6667, 0.4356], ["Si", 0.8333, 0.0, 0.4356], ["Si", 0.6667, 0.1667, 0.4356], ["Si", 0.8333, 0.5, 0.4356], ["Si", 0.0, 0.8333, 0.4356], ["Si", 0.0, 0.3333, 0.4356], ["C", 1.0, 0.5, 0.4219], ["C", 0.1667, 0.8333, 0.4219], ["C", 0.0, 0.0, 0.4219], ["C", 0.1667, 0.3333, 0.4219], ["C", 0.3333, 0.6667, 0.4219], ["C", 0.3333, 0.1667, 0.4219], ["C", 0.5, 0.5, 0.4219], ["C", 0.6667, 0.8333, 0.4219], ["C", 0.5, 1.0, 0.4219], ["C", 0.6667, 0.3333, 0.4219], ["C", 0.8333, 0.6667, 0.4219], ["C", 0.8333, 0.1667, 0.4219], ["Si", 1.0, 0.5, 0.3804], ["Si", 0.1667, 0.8333, 0.3804], ["Si", 0.0, 0.0, 0.3804], ["Si", 0.1667, 0.3333, 0.3804], ["Si", 0.3333, 0.6667, 0.3804], ["Si", 0.3333, 0.1667, 0.3804], ["Si", 0.5, 0.5, 0.3804], ["Si", 0.6667, 0.8333, 0.3804], ["Si", 0.5, 1.0, 0.3804], ["Si", 0.6667, 0.3333, 0.3804], ["Si", 0.8333, 0.6667, 0.3804], ["Si", 0.8333, 0.1667, 0.3804], ["C", 0.1667, 0.6667, 0.3665], ["C", 0.3333, 0.0, 0.3665], ["C", 0.1667, 0.1667, 0.3665], ["C", 0.3333, 0.5, 0.3665], ["C", 0.5, 0.8333, 0.3665], ["C", 0.5, 0.3333, 0.3665], ["C", 0.6667, 0.6667, 0.3665], ["C", 0.8333, 0.0, 0.3665], ["C", 0.6667, 0.1667, 0.3665], ["C", 0.8333, 0.5, 0.3665], ["C", 0.0, 0.8333, 0.3665], ["C", 0.0, 0.3333, 0.3665], ["H", 0.1667, 0.6667, 0.343], ["H", 0.3333, 0.0, 0.343], ["H", 0.1667, 0.1667, 0.343], ["H", 0.3333, 0.5, 0.343], ["H", 0.5, 0.8333, 0.343], ["H", 0.5, 0.3333, 0.343], ["H", 0.6667, 0.6667, 0.343], ["H", 0.8333, 0.0, 0.343], ["H", 0.6667, 0.1667, 0.343], ["H", 0.8333, 0.5, 0.343], ["H", 0.0, 0.8333, 0.343], ["H", 0.0, 0.3333, 0.343], ["Si", 0.0038, 0.5062, 0.9996], ["Si", 0.1626, 0.8357, 0.0001], ["Si", 0.9906, 0.9998, 0.9994], ["Si", 0.1625, 0.3309, 0.0], ["Si", 0.3292, 0.6652, 0.9994], ["Si", 0.3272, 0.1671, 0.0016], ["Si", 0.4962, 0.505, 0.9997], ["Si", 0.665, 0.8429, 0.0009], ["Si", 0.4958, 0.0083, 0.9981], ["Si", 0.6597, 0.3347, 0.0004], ["Si", 0.8263, 0.6713, 0.9989], ["Si", 0.8301, 0.1763, 0.9982], ["C", 0.1668, 0.671, 0.0139], ["C", 0.3284, 0.0021, 0.0143], ["C", 0.1603, 0.1649, 0.0139], ["C", 0.3286, 0.4992, 0.0135], ["C", 0.495, 0.837, 0.0124], ["C", 0.4948, 0.3366, 0.0137], ["C", 0.6626, 0.6716, 0.0138], ["C", 0.8301, 0.0069, 0.0139], ["C", 0.6631, 0.1711, 0.0139], ["C", 0.8309, 0.5037, 0.0118], ["C", 0.9942, 0.8342, 0.0132], ["C", 0.0, 0.3378, 0.0134], ["Si", 0.167, 0.6674, 0.0552], ["Si", 0.3327, 0.0002, 0.0553], ["Si", 0.1653, 0.166, 0.0554], ["Si", 0.3324, 0.4998, 0.0551], ["Si", 0.4991, 0.8343, 0.0546], ["Si", 0.4992, 0.3338, 0.0553], ["Si", 0.6663, 0.6677, 0.0552], ["Si", 0.8329, 0.0014, 0.0551], ["Si", 0.6662, 0.1672, 0.0549], ["Si", 0.8331, 0.5007, 0.0546], ["Si", 0.9988, 0.8334, 0.0549], ["Si", 1.0, 0.334, 0.0549], ["C", 0.1667, 0.5, 0.0689], ["C", 0.3333, 0.8333, 0.0689], ["C", 0.1667, 1.0, 0.0689], ["C", 0.3333, 0.3333, 0.0689], ["C", 0.5, 0.6667, 0.0689], ["C", 0.5, 0.1667, 0.0689], ["C", 0.6667, 0.5, 0.0689], ["C", 0.8333, 0.8333, 0.0689], ["C", 0.6667, 1.0, 0.0689], ["C", 0.8333, 0.3333, 0.0689], ["C", 0.0, 0.6667, 0.0689], ["C", 0.0, 0.1667, 0.0689], ["Si", 0.1667, 0.5, 0.1105], ["Si", 0.3333, 0.8333, 0.1105], ["Si", 0.1667, 1.0, 0.1105], ["Si", 0.3333, 0.3333, 0.1105], ["Si", 0.5, 0.6667, 0.1105], ["Si", 0.5, 0.1667, 0.1105], ["Si", 0.6667, 0.5, 0.1105], ["Si", 0.8333, 0.8333, 0.1105], ["Si", 0.6667, 1.0, 0.1105], ["Si", 0.8333, 0.3333, 0.1105], ["Si", 0.0, 0.6667, 0.1105], ["Si", 0.0, 0.1667, 0.1105], ["C", 0.1667, 0.6667, 0.1243], ["C", 0.3333, 0.0, 0.1243], ["C", 0.1667, 0.1667, 0.1243], ["C", 0.3333, 0.5, 0.1243], ["C", 0.5, 0.8333, 0.1243], ["C", 0.5, 0.3333, 0.1243], ["C", 0.6667, 0.6667, 0.1243], ["C", 0.8333, 0.0, 0.1243], ["C", 0.6667, 0.1667, 0.1243], ["C", 0.8333, 0.5, 0.1243], ["C", 0.0, 0.8333, 0.1243], ["C", 0.0, 0.3333, 0.1243], ["Si", 0.1667, 0.6667, 0.1658], ["Si", 0.3333, 0.0, 0.1658], ["Si", 0.1667, 0.1667, 0.1658], ["Si", 0.3333, 0.5, 0.1658], ["Si", 0.5, 0.8333, 0.1658], ["Si", 0.5, 0.3333, 0.1658], ["Si", 0.6667, 0.6667, 0.1658], ["Si", 0.8333, 0.0, 0.1658], ["Si", 0.6667, 0.1667, 0.1658], ["Si", 0.8333, 0.5, 0.1658], ["Si", 0.0, 0.8333, 0.1658], ["Si", 0.0, 0.3333, 0.1658], ["C", 1.0, 0.5, 0.1795], ["C", 0.1667, 0.8333, 0.1795], ["C", 0.0, 0.0, 0.1795], ["C", 0.1667, 0.3333, 0.1795], ["C", 0.3333, 0.6667, 0.1795], ["C", 0.3333, 0.1667, 0.1795], ["C", 0.5, 0.5, 0.1795], ["C", 0.6667, 0.8333, 0.1795], ["C", 0.5, 1.0, 0.1795], ["C", 0.6667, 0.3333, 0.1795], ["C", 0.8333, 0.6667, 0.1795], ["C", 0.8333, 0.1667, 0.1795], ["Si", 1.0, 0.5, 0.221], ["Si", 0.1667, 0.8333, 0.221], ["Si", 0.0, 0.0, 0.221], ["Si", 0.1667, 0.3333, 0.221], ["Si", 0.3333, 0.6667, 0.221], ["Si", 0.3333, 0.1667, 0.221], ["Si", 0.5, 0.5, 0.221], ["Si", 0.6667, 0.8333, 0.221], ["Si", 0.5, 1.0, 0.221], ["Si", 0.6667, 0.3333, 0.221], ["Si", 0.8333, 0.6667, 0.221], ["Si", 0.8333, 0.1667, 0.221], ["C", 0.1667, 0.6667, 0.2348], ["C", 0.3333, 0.0, 0.2348], ["C", 0.1667, 0.1667, 0.2348], ["C", 0.3333, 0.5, 0.2348], ["C", 0.5, 0.8333, 0.2348], ["C", 0.5, 0.3333, 0.2348], ["C", 0.6667, 0.6667, 0.2348], ["C", 0.8333, 0.0, 0.2348], ["C", 0.6667, 0.1667, 0.2348], ["C", 0.8333, 0.5, 0.2348], ["C", 0.0, 0.8333, 0.2348], ["C", 0.0, 0.3333, 0.2348], ["H", 0.1667, 0.6667, 0.2583], ["H", 0.3333, 0.0, 0.2583], ["H", 0.1667, 0.1667, 0.2583], ["H", 0.3333, 0.5, 0.2583], ["H", 0.5, 0.8333, 0.2583], ["H", 0.5, 0.3333, 0.2583], ["H", 0.6667, 0.6667, 0.2583], ["H", 0.8333, 0.0, 0.2583], ["H", 0.6667, 0.1667, 0.2583], ["H", 0.8333, 0.5, 0.2583], ["H", 0.0, 0.8333, 0.2583], ["H", 0.0, 0.3333, 0.2583], ["Dy", 0.4264, 0.6017, 0.8671], ["Dy", 0.3829, 0.1974, 0.8083], ["O", 0.6874, 0.324, 0.637], ["O", 0.2718, 0.323, 0.7106], ["Dy", 0.3407, 0.8284, 0.9365], ["O", 0.4971, 0.4843, 0.6363], ["O", 0.7352, 0.232, 0.7894], ["O", 0.8145, 0.6551, 0.8136], ["Al", 0.8286, 0.0299, 0.9464], ["Dy", 0.2237, 0.4992, 0.6748], ["Dy", 0.9067, 0.2253, 0.8734], ["O", 0.0597, 0.3665, 0.7899], ["Dy", 0.2242, 0.6567, 0.7402], ["Al", 0.6485, 0.5251, 0.8283], ["Al", 0.7737, 0.1162, 0.7046], ["N", 0.9846, 0.0044, 0.9612], ["N", 0.4738, 0.2768, 0.759], ["N", 0.6331, 0.7135, 0.9084], ["Dy", 0.072, 0.7052, 0.6654], ["O", 0.595, 0.8451, 0.8549], ["O", 0.8244, 0.1619, 0.7413], ["O", 0.3226, 0.6498, 0.9633], ["O", 0.8108, 0.4953, 0.7632], ["O", 0.4146, 0.9589, 0.8241], ["Al", 0.0616, 0.9945, 0.7767], ["O", 0.0023, 0.3959, 0.9052], ["O", 0.1337, 0.0855, 0.9112], ["O", 0.2715, 0.6404, 0.8946], ["Dy", 0.0045, 0.8309, 0.931], ["N", 0.4815, 0.023, 0.9617], ["Dy", 0.8399, 0.3839, 0.9374], ["O", 0.3347, 0.5423, 0.7604], ["Al", 0.7455, 0.6432, 0.8893], ["O", 0.8392, 0.1631, 0.6367], ["O", 0.1709, 0.3125, 0.9632], ["N", 0.9404, 0.8135, 0.7657], ["O", 0.5029, 0.0038, 0.6382], ["N", 0.0665, 0.4664, 0.7186], ["N", 0.5964, 0.4975, 0.8664], ["Al", 0.3255, 0.194, 0.7306], ["O", 0.2728, 0.5609, 0.8262], ["Dy", 0.8416, 0.4732, 0.7159], ["Al", 0.4423, 0.3268, 0.8844], ["Al", 0.6543, 0.3346, 0.774], ["N", 0.9458, 0.0735, 0.7871], ["N", 0.83, 0.1856, 0.9613], ["O", 0.3483, 0.1773, 0.8578], ["Dy", 0.059, 0.6262, 0.8789], ["O", 0.4838, 0.2187, 0.9091], ["O", 0.1862, 0.9921, 0.8027], ["Dy", 0.6627, 0.6158, 0.664], ["Dy", 0.5233, 0.1668, 0.6714], ["O", 0.8075, 0.6809, 0.9623], ["O", 0.331, 0.1118, 0.6977], ["Al", 0.6439, 0.6805, 0.9472], ["O", 0.4654, 0.6209, 0.69], ["O", 0.532, 0.5733, 0.8083], ["O", 0.0383, 0.1702, 0.8472], ["O", 0.0179, 0.5134, 0.9638], ["Al", 0.0699, 0.2269, 0.8102], ["Dy", 0.8923, 0.8605, 0.7215], ["Al", 0.8467, 0.3256, 0.6511], ["Dy", 0.0896, 0.0054, 0.8668], ["O", 0.1814, 0.8676, 0.6358], ["O", 0.5106, 0.9312, 0.9019], ["O", 0.8101, 0.0357, 0.9067], ["O", 0.6309, 0.4557, 0.6999], ["O", 0.8564, 0.6676, 0.6377], ["N", 0.6845, 0.8403, 0.6425], ["Dy", 0.3871, 0.9989, 0.8759], ["Dy", 0.1887, 0.1593, 0.6683], ["O", 0.2635, 0.7277, 0.6932], ["O", 0.262, 0.3075, 0.804], ["O", 0.6506, 0.9455, 0.7947], ["O", 0.3536, 0.1736, 0.6381], ["N", 0.9047, 0.0568, 0.6922], ["Dy", 0.0757, 0.285, 0.7415], ["Al", 0.346, 0.5, 0.7976], ["O", 0.0043, 0.0128, 0.6372], ["O", 0.5871, 0.0169, 0.6973], ["O", 0.6935, 0.1425, 0.8466], ["O", 0.3233, 0.1721, 0.964], ["Al", 0.4837, 0.1806, 0.9467], ["N", 0.0107, 0.4911, 0.6424], ["Dy", 0.7326, 0.7883, 0.7873], ["O", 0.1566, 0.8312, 0.9643], ["Al", 0.767, 0.3076, 0.8258], ["O", 0.5042, 0.5252, 0.9639], ["O", 0.6757, 0.7407, 0.7412], ["O", 0.1635, 0.8312, 0.8509], ["Al", 0.932, 0.6596, 0.7843], ["O", 0.1483, 0.0948, 0.7451], ["Al", 0.8489, 0.0074, 0.6538], ["Dy", 0.2178, 0.4718, 0.9275], ["O", 0.1986, 0.8602, 0.9055], ["O", 0.6401, 0.3313, 0.9637], ["Al", 0.5859, 0.9658, 0.8288], ["O", 0.3287, 0.6611, 0.6379], ["N", 0.9444, 0.4331, 0.8416], ["O", 0.6304, 0.3576, 0.8145], ["O", 0.1777, 0.3276, 0.6402], ["Al", 0.2197, 0.8478, 0.8144], ["Al", 0.1588, 0.1509, 0.9471], ["Al", 0.6451, 0.8846, 0.8941], ["O", 0.3346, 0.404, 0.8963], ["Al", 0.0912, 0.5157, 0.8128], ["O", 0.9214, 0.6972, 0.6995], ["Al", 0.7917, 0.1063, 0.7779], ["Dy", 0.4869, 0.8269, 0.6696], ["N", 0.1164, 0.6795, 0.7917], ["Dy", 0.499, 0.5222, 0.7285], ["O", 0.9081, 0.8108, 0.8815], ["O", 0.7839, 0.2789, 0.6873], ["O", 0.6784, 0.8518, 0.9636], ["O", 0.8623, 0.5808, 0.9078]]}, "structure_after_r2scan": {"lattice_angstrom": [[9.228, 5.328, 0.0], [-9.228, 5.328, 0.0], [0.0, 0.0, 45.57]], "sites_fractional": [["Si", 0.0076, 0.5004, 0.6036], ["Si", 0.1736, 0.841, 0.6008], ["Si", 0.0051, 0.9998, 0.6004], ["Si", 0.1722, 0.3317, 0.6032], ["Si", 0.335, 0.665, 0.602], ["Si", 0.3423, 0.1675, 0.6017], ["Si", 0.5021, 0.4966, 0.6011], ["Si", 0.6699, 0.8301, 0.6041], ["Si", 0.5025, 0.9988, 0.602], ["Si", 0.6727, 0.333, 0.6006], ["Si", 0.8412, 0.6663, 0.6017], ["Si", 0.8368, 0.164, 0.5993], ["C", 0.1699, 0.6685, 0.5886], ["C", 0.3403, 0.0026, 0.587], ["C", 0.1731, 0.167, 0.5884], ["C", 0.335, 0.4984, 0.5881], ["C", 0.5036, 0.8319, 0.5889], ["C", 0.5059, 0.3327, 0.5874], ["C", 0.6711, 0.6656, 0.5886], ["C", 0.8358, 0.9973, 0.5878], ["C", 0.6698, 0.1648, 0.5874], ["C", 0.8398, 0.4993, 0.588], ["C", 0.0037, 0.8342, 0.5872], ["C", 0.0055, 0.3328, 0.5885], ["Si", 0.1666, 0.6666, 0.5467], ["Si", 0.3347, 0.0005, 0.546], ["Si", 0.168, 0.167, 0.5465], ["Si", 0.3331, 0.4995, 0.5465], ["Si", 0.5006, 0.8329, 0.5469], ["Si", 0.5011, 0.333, 0.5461], ["Si", 0.6674, 0.6668, 0.5468], ["Si", 0.833, 0.9988, 0.5461], ["Si", 0.6666, 0.166, 0.546], ["Si", 0.8347, 0.4999, 0.5464], ["Si", 0.0003, 0.8333, 0.546], ["Si", 0.0015, 0.3339, 0.5465], ["C", 0.1667, 0.5, 0.5324], ["C", 0.3333, 0.8333, 0.5324], ["C", 0.1667, 1.0, 0.5324], ["C", 0.3333, 0.3333, 0.5324], ["C", 0.5, 0.6667, 0.5324], ["C", 0.5, 0.1667, 0.5324], ["C", 0.6667, 0.5, 0.5324], ["C", 0.8333, 0.8333, 0.5324], ["C", 0.6667, 1.0, 0.5324], ["C", 0.8333, 0.3333, 0.5324], ["C", 0.0, 0.6667, 0.5324], ["C", 0.0, 0.1667, 0.5324], ["Si", 0.1667, 0.5, 0.4909], ["Si", 0.3333, 0.8333, 0.4909], ["Si", 0.1667, 1.0, 0.4909], ["Si", 0.3333, 0.3333, 0.4909], ["Si", 0.5, 0.6667, 0.4909], ["Si", 0.5, 0.1667, 0.4909], ["Si", 0.6667, 0.5, 0.4909], ["Si", 0.8333, 0.8333, 0.4909], ["Si", 0.6667, 1.0, 0.4909], ["Si", 0.8333, 0.3333, 0.4909], ["Si", 0.0, 0.6667, 0.4909], ["Si", 0.0, 0.1667, 0.4909], ["C", 0.1667, 0.6667, 0.477], ["C", 0.3333, 0.0, 0.477], ["C", 0.1667, 0.1667, 0.477], ["C", 0.3333, 0.5, 0.477], ["C", 0.5, 0.8333, 0.477], ["C", 0.5, 0.3333, 0.477], ["C", 0.6667, 0.6667, 0.477], ["C", 0.8333, 0.0, 0.477], ["C", 0.6667, 0.1667, 0.477], ["C", 0.8333, 0.5, 0.477], ["C", 0.0, 0.8333, 0.477], ["C", 0.0, 0.3333, 0.477], ["Si", 0.1667, 0.6667, 0.4356], ["Si", 0.3333, 0.0, 0.4356], ["Si", 0.1667, 0.1667, 0.4356], ["Si", 0.3333, 0.5, 0.4356], ["Si", 0.5, 0.8333, 0.4356], ["Si", 0.5, 0.3333, 0.4356], ["Si", 0.6667, 0.6667, 0.4356], ["Si", 0.8333, 0.0, 0.4356], ["Si", 0.6667, 0.1667, 0.4356], ["Si", 0.8333, 0.5, 0.4356], ["Si", 0.0, 0.8333, 0.4356], ["Si", 0.0, 0.3333, 0.4356], ["C", 1.0, 0.5, 0.4219], ["C", 0.1667, 0.8333, 0.4219], ["C", 0.0, 0.0, 0.4219], ["C", 0.1667, 0.3333, 0.4219], ["C", 0.3333, 0.6667, 0.4219], ["C", 0.3333, 0.1667, 0.4219], ["C", 0.5, 0.5, 0.4219], ["C", 0.6667, 0.8333, 0.4219], ["C", 0.5, 1.0, 0.4219], ["C", 0.6667, 0.3333, 0.4219], ["C", 0.8333, 0.6667, 0.4219], ["C", 0.8333, 0.1667, 0.4219], ["Si", 1.0, 0.5, 0.3804], ["Si", 0.1667, 0.8333, 0.3804], ["Si", 0.0, 0.0, 0.3804], ["Si", 0.1667, 0.3333, 0.3804], ["Si", 0.3333, 0.6667, 0.3804], ["Si", 0.3333, 0.1667, 0.3804], ["Si", 0.5, 0.5, 0.3804], ["Si", 0.6667, 0.8333, 0.3804], ["Si", 0.5, 1.0, 0.3804], ["Si", 0.6667, 0.3333, 0.3804], ["Si", 0.8333, 0.6667, 0.3804], ["Si", 0.8333, 0.1667, 0.3804], ["C", 0.1667, 0.6667, 0.3665], ["C", 0.3333, 0.0, 0.3665], ["C", 0.1667, 0.1667, 0.3665], ["C", 0.3333, 0.5, 0.3665], ["C", 0.5, 0.8333, 0.3665], ["C", 0.5, 0.3333, 0.3665], ["C", 0.6667, 0.6667, 0.3665], ["C", 0.8333, 0.0, 0.3665], ["C", 0.6667, 0.1667, 0.3665], ["C", 0.8333, 0.5, 0.3665], ["C", 0.0, 0.8333, 0.3665], ["C", 0.0, 0.3333, 0.3665], ["H", 0.1667, 0.6667, 0.343], ["H", 0.3333, 0.0, 0.343], ["H", 0.1667, 0.1667, 0.343], ["H", 0.3333, 0.5, 0.343], ["H", 0.5, 0.8333, 0.343], ["H", 0.5, 0.3333, 0.343], ["H", 0.6667, 0.6667, 0.343], ["H", 0.8333, 0.0, 0.343], ["H", 0.6667, 0.1667, 0.343], ["H", 0.8333, 0.5, 0.343], ["H", 0.0, 0.8333, 0.343], ["H", 0.0, 0.3333, 0.343], ["Si", 0.0025, 0.5037, 0.9995], ["Si", 0.1619, 0.8333, 0.0], ["Si", 0.9898, 0.9968, 0.9994], ["Si", 0.1621, 0.3286, 0.9998], ["Si", 0.3282, 0.6622, 0.9993], ["Si", 0.327, 0.1652, 0.0016], ["Si", 0.4954, 0.5022, 0.9997], ["Si", 0.6639, 0.8393, 0.0009], ["Si", 0.495, 0.0057, 0.9981], ["Si", 0.659, 0.3322, 0.0002], ["Si", 0.8257, 0.6682, 0.9989], ["Si", 0.8293, 0.1729, 0.9981], ["C", 0.1658, 0.6687, 0.0137], ["C", 0.3278, 0.0001, 0.0142], ["C", 0.16, 0.163, 0.0138], ["C", 0.3279, 0.4969, 0.0134], ["C", 0.4945, 0.8343, 0.0122], ["C", 0.4945, 0.3345, 0.0136], ["C", 0.6621, 0.6691, 0.0138], ["C", 0.8291, 0.0038, 0.0138], ["C", 0.6627, 0.1689, 0.0138], ["C", 0.83, 0.5013, 0.0118], ["C", 0.9938, 0.8318, 0.0131], ["C", 0.9993, 0.3354, 0.0132], ["Si", 0.1668, 0.6669, 0.0551], ["Si", 0.3325, 0.9998, 0.0553], ["Si", 0.1651, 0.1655, 0.0553], ["Si", 0.3321, 0.4993, 0.0551], ["Si", 0.4989, 0.8338, 0.0546], ["Si", 0.499, 0.3334, 0.0553], ["Si", 0.6661, 0.6673, 0.0552], ["Si", 0.8327, 0.001, 0.0551], ["Si", 0.666, 0.1667, 0.0549], ["Si", 0.8329, 0.5001, 0.0545], ["Si", 0.9987, 0.8329, 0.0549], ["Si", 1.0, 0.3336, 0.0548], ["C", 0.1667, 0.5, 0.0689], ["C", 0.3333, 0.8333, 0.0689], ["C", 0.1667, 1.0, 0.0689], ["C", 0.3333, 0.3333, 0.0689], ["C", 0.5, 0.6667, 0.0689], ["C", 0.5, 0.1667, 0.0689], ["C", 0.6667, 0.5, 0.0689], ["C", 0.8333, 0.8333, 0.0689], ["C", 0.6667, 1.0, 0.0689], ["C", 0.8333, 0.3333, 0.0689], ["C", 0.0, 0.6667, 0.0689], ["C", 0.0, 0.1667, 0.0689], ["Si", 0.1667, 0.5, 0.1105], ["Si", 0.3333, 0.8333, 0.1105], ["Si", 0.1667, 1.0, 0.1105], ["Si", 0.3333, 0.3333, 0.1105], ["Si", 0.5, 0.6667, 0.1105], ["Si", 0.5, 0.1667, 0.1105], ["Si", 0.6667, 0.5, 0.1105], ["Si", 0.8333, 0.8333, 0.1105], ["Si", 0.6667, 1.0, 0.1105], ["Si", 0.8333, 0.3333, 0.1105], ["Si", 0.0, 0.6667, 0.1105], ["Si", 0.0, 0.1667, 0.1105], ["C", 0.1667, 0.6667, 0.1243], ["C", 0.3333, 0.0, 0.1243], ["C", 0.1667, 0.1667, 0.1243], ["C", 0.3333, 0.5, 0.1243], ["C", 0.5, 0.8333, 0.1243], ["C", 0.5, 0.3333, 0.1243], ["C", 0.6667, 0.6667, 0.1243], ["C", 0.8333, 0.0, 0.1243], ["C", 0.6667, 0.1667, 0.1243], ["C", 0.8333, 0.5, 0.1243], ["C", 0.0, 0.8333, 0.1243], ["C", 0.0, 0.3333, 0.1243], ["Si", 0.1667, 0.6667, 0.1658], ["Si", 0.3333, 0.0, 0.1658], ["Si", 0.1667, 0.1667, 0.1658], ["Si", 0.3333, 0.5, 0.1658], ["Si", 0.5, 0.8333, 0.1658], ["Si", 0.5, 0.3333, 0.1658], ["Si", 0.6667, 0.6667, 0.1658], ["Si", 0.8333, 0.0, 0.1658], ["Si", 0.6667, 0.1667, 0.1658], ["Si", 0.8333, 0.5, 0.1658], ["Si", 0.0, 0.8333, 0.1658], ["Si", 0.0, 0.3333, 0.1658], ["C", 1.0, 0.5, 0.1795], ["C", 0.1667, 0.8333, 0.1795], ["C", 0.0, 0.0, 0.1795], ["C", 0.1667, 0.3333, 0.1795], ["C", 0.3333, 0.6667, 0.1795], ["C", 0.3333, 0.1667, 0.1795], ["C", 0.5, 0.5, 0.1795], ["C", 0.6667, 0.8333, 0.1795], ["C", 0.5, 1.0, 0.1795], ["C", 0.6667, 0.3333, 0.1795], ["C", 0.8333, 0.6667, 0.1795], ["C", 0.8333, 0.1667, 0.1795], ["Si", 1.0, 0.5, 0.221], ["Si", 0.1667, 0.8333, 0.221], ["Si", 0.0, 0.0, 0.221], ["Si", 0.1667, 0.3333, 0.221], ["Si", 0.3333, 0.6667, 0.221], ["Si", 0.3333, 0.1667, 0.221], ["Si", 0.5, 0.5, 0.221], ["Si", 0.6667, 0.8333, 0.221], ["Si", 0.5, 1.0, 0.221], ["Si", 0.6667, 0.3333, 0.221], ["Si", 0.8333, 0.6667, 0.221], ["Si", 0.8333, 0.1667, 0.221], ["C", 0.1667, 0.6667, 0.2348], ["C", 0.3333, 0.0, 0.2348], ["C", 0.1667, 0.1667, 0.2348], ["C", 0.3333, 0.5, 0.2348], ["C", 0.5, 0.8333, 0.2348], ["C", 0.5, 0.3333, 0.2348], ["C", 0.6667, 0.6667, 0.2348], ["C", 0.8333, 0.0, 0.2348], ["C", 0.6667, 0.1667, 0.2348], ["C", 0.8333, 0.5, 0.2348], ["C", 0.0, 0.8333, 0.2348], ["C", 0.0, 0.3333, 0.2348], ["H", 0.1667, 0.6667, 0.2583], ["H", 0.3333, 0.0, 0.2583], ["H", 0.1667, 0.1667, 0.2583], ["H", 0.3333, 0.5, 0.2583], ["H", 0.5, 0.8333, 0.2583], ["H", 0.5, 0.3333, 0.2583], ["H", 0.6667, 0.6667, 0.2583], ["H", 0.8333, 0.0, 0.2583], ["H", 0.6667, 0.1667, 0.2583], ["H", 0.8333, 0.5, 0.2583], ["H", 0.0, 0.8333, 0.2583], ["H", 0.0, 0.3333, 0.2583], ["Dy", 0.4216, 0.5909, 0.8665], ["Dy", 0.3791, 0.1863, 0.808], ["O", 0.6868, 0.3229, 0.6371], ["O", 0.2704, 0.3157, 0.7108], ["Dy", 0.3399, 0.8259, 0.937], ["O", 0.4983, 0.4853, 0.6364], ["O", 0.7311, 0.2187, 0.7891], ["O", 0.8104, 0.6432, 0.8135], ["Al", 0.827, 0.0239, 0.9464], ["Dy", 0.2241, 0.4977, 0.6742], ["Dy", 0.9046, 0.2159, 0.8735], ["O", 0.0508, 0.3494, 0.7899], ["Dy", 0.2235, 0.6505, 0.7403], ["Al", 0.6445, 0.5128, 0.828], ["Al", 0.7722, 0.1125, 0.7048], ["N", 0.9834, 0.9996, 0.9611], ["N", 0.4696, 0.2623, 0.7584], ["N", 0.6304, 0.7037, 0.9084], ["Dy", 0.0693, 0.7012, 0.665], ["O", 0.5932, 0.8322, 0.8547], ["O", 0.8248, 0.1519, 0.7415], ["O", 0.3208, 0.6461, 0.963], ["O", 0.804, 0.4828, 0.7631], ["O", 0.411, 0.9446, 0.8244], ["Al", 0.0582, 0.9811, 0.7762], ["O", 0.0024, 0.3893, 0.9049], ["O", 0.1319, 0.0763, 0.9114], ["O", 0.2686, 0.631, 0.8931], ["Dy", 0.0023, 0.8245, 0.9311], ["N", 0.4817, 0.0193, 0.9615], ["Dy", 0.8393, 0.3756, 0.9374], ["O", 0.3251, 0.5268, 0.7599], ["Al", 0.7419, 0.6334, 0.8893], ["O", 0.8378, 0.1615, 0.6367], ["O", 0.1702, 0.3081, 0.963], ["N", 0.9382, 0.7997, 0.7649], ["O", 0.5016, 0.0019, 0.6382], ["N", 0.0658, 0.4613, 0.7188], ["N", 0.5928, 0.4875, 0.8661], ["Al", 0.3199, 0.183, 0.7302], ["O", 0.2685, 0.546, 0.8254], ["Dy", 0.8379, 0.4714, 0.7159], ["Al", 0.4396, 0.3169, 0.8844], ["Al", 0.6493, 0.3199, 0.7738], ["N", 0.9385, 0.054, 0.7876], ["N", 0.8301, 0.1807, 0.9611], ["O", 0.3462, 0.1682, 0.8576], ["Dy", 0.0545, 0.6157, 0.8788], ["O", 0.4816, 0.2091, 0.9089], ["O", 0.186, 0.9801, 0.8015], ["Dy", 0.6629, 0.6151, 0.664], ["Dy", 0.5221, 0.1648, 0.6713], ["O", 0.807, 0.6769, 0.9623], ["O", 0.3257, 0.103, 0.6971], ["Al", 0.6425, 0.6747, 0.9474], ["O", 0.4639, 0.6174, 0.6903], ["O", 0.5273, 0.5574, 0.8071], ["O", 0.0344, 0.1588, 0.8472], ["O", 0.0142, 0.5095, 0.9636], ["Al", 0.0636, 0.2111, 0.81], ["Dy", 0.8897, 0.8561, 0.7214], ["Al", 0.845, 0.3232, 0.6514], ["Dy", 0.0868, 0.9962, 0.8671], ["O", 0.1791, 0.8655, 0.6359], ["O", 0.5069, 0.9199, 0.9013], ["O", 0.807, 0.0264, 0.9065], ["O", 0.6274, 0.4493, 0.6994], ["O", 0.8549, 0.6657, 0.6375], ["N", 0.6821, 0.8371, 0.6424], ["Dy", 0.3805, 0.9847, 0.8755], ["Dy", 0.1874, 0.1542, 0.6674], ["O", 0.261, 0.7223, 0.6931], ["O", 0.2551, 0.2924, 0.8029], ["O", 0.6455, 0.9326, 0.7944], ["O", 0.3538, 0.1722, 0.6379], ["N", 0.8998, 0.051, 0.6919], ["Dy", 0.0768, 0.2823, 0.7416], ["Al", 0.3417, 0.4857, 0.7971], ["O", 0.0017, 0.0105, 0.637], ["O", 0.5854, 0.0161, 0.6972], ["O", 0.6926, 0.1299, 0.8463], ["O", 0.3228, 0.1688, 0.9639], ["Al", 0.483, 0.1769, 0.9468], ["N", 0.0091, 0.489, 0.6424], ["Dy", 0.732, 0.7781, 0.7872], ["O", 0.1563, 0.8285, 0.9641], ["Al", 0.7628, 0.2947, 0.8255], ["O", 0.5026, 0.5205, 0.9639], ["O", 0.6733, 0.7309, 0.741], ["O", 0.1589, 0.8219, 0.8505], ["Al", 0.9275, 0.6466, 0.7843], ["O", 0.1412, 0.0831, 0.7444], ["Al", 0.8462, 0.0047, 0.6535], ["Dy", 0.2193, 0.4685, 0.9274], ["O", 0.194, 0.8489, 0.9051], ["O", 0.6399, 0.3269, 0.9636], ["Al", 0.5832, 0.9531, 0.8287], ["O", 0.3278, 0.6602, 0.6379], ["N", 0.9402, 0.4214, 0.8412], ["O", 0.6264, 0.3451, 0.8142], ["O", 0.1773, 0.3259, 0.64], ["Al", 0.2163, 0.8356, 0.8142], ["Al", 0.1575, 0.1456, 0.9471], ["Al", 0.6421, 0.8736, 0.894], ["O", 0.3315, 0.3943, 0.8963], ["Al", 0.0863, 0.5014, 0.8125], ["O", 0.9156, 0.6925, 0.6988], ["Al", 0.7885, 0.0934, 0.7779], ["Dy", 0.4854, 0.8254, 0.6694], ["N", 0.1122, 0.6665, 0.7915], ["Dy", 0.4954, 0.5132, 0.728], ["O", 0.9036, 0.802, 0.8813], ["O", 0.7838, 0.2769, 0.6877], ["O", 0.677, 0.8467, 0.9635], ["O", 0.8594, 0.5714, 0.9073]]}, "definitions": "The barrier for holes is the channel's valence edge less the insulator's, and that for electrons is the insulator's conduction edge less the channel's. By our own rule, the glass's valence edge passes over one filled level for every 20 anions, which in oxides usually puts it 0.2 to 0.7 eV under the highest, and with nitrogen can put it further. Its conduction edge passes over up to as many empty levels that are spread over fewer than ten atoms.", "run_times": ["r²SCAN and HSE06 on the channel's crystal in our DFT code (8 atoms): 8 s on 16 vCPUs (Intel Xeon).", "melt, quench and vibrations of the glass with PET-MAD, 6 runs (109 atoms): 1,668 to 1,944 s each on 4 vCPUs (AMD EPYC).", "r²SCAN relaxation of the glass in our DFT code, 6 runs (109 atoms): 128 to 731 s each on 16 vCPUs (AMD EPYC, Intel Xeon).", "levels of the glass in our DFT code, once with HSE06 and twice with dielectric-dependent PBE0, 6 runs (109 atoms): 187 to 543 s each on 16 vCPUs (AMD EPYC, Intel Xeon).", "melt and quench of the insulator on the channel with PET-MAD, 10 runs (283 atoms): 1,103 to 1,355 s each on 16 vCPUs (AMD EPYC).", "r²SCAN relaxation of the stack in our DFT code, 10 runs (379 atoms): 196 to 485 s each on 16 vCPUs (AMD EPYC, Intel Xeon)."]}